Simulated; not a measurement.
{"material": "amorphous Si₉₀Ca₁₀ oxide", "nominal_atomic_percent": {"Ca": 3.45, "O": 65.52, "Si": 31.03}, "how_its_cells_were_made": "The learned potential PET-MAD-S 1.6 cooled 6 melts of about 100 atoms (starting temperature 4100 to 4400 K) at 91 to 97 K/ps, with its pressure corrected to DFT's, to 45% of their starting temperature, and then to 300 K in a few ps. VASP, in r²SCAN+rVV10 without spin, then relaxed each glass's atoms and volume at 0 K. Springs kept the hot anions from pairing. So fast a quench leaves more disorder than a real glass has, and the composition may really crystallise or unmix.", "cell": "Number 5 of 6. One cell's values scatter about the glass's.", "atoms_in_the_cell": {"Ca": 3, "O": 65, "Si": 31}, "structure": {"method": "A learned potential's quench, last relaxed in r²SCAN+rVV10 by our DFT code.", "cubic_cell_side_angstrom": 11.345, "positions_angstrom": {"Ca": [[10.0, 3.27, 1.93], [10.08, 1.27, 5.31], [10.06, 9.68, 7.4]], "O": [[0.78, 5.91, 8.68], [7.72, 5.08, 11.31], [9.76, 5.75, 4.27], [3.99, 8.82, 2.31], [9.79, 5.65, 6.88], [3.69, 2.99, 9.07], [7.43, 1.53, 8.23], [0.83, 1.57, 5.06], [5.05, 10.02, 0.08], [5.51, 11.2, 9.03], [7.19, 6.81, 9.37], [2.52, 0.9, 8.17], [4.35, 0.12, 2.09], [3.33, 0.61, 5.15], [5.82, 5.24, 1.9], [9.8, 0.53, 7.48], [4.98, 1.67, 7.27], [9.41, 3.08, 4.06], [9.56, 2.19, 9.6], [2.7, 7.29, 4.18], [2.13, 4.16, 10.9], [2.55, 1.87, 0.86], [2.22, 10.09, 6.68], [9.41, 10.44, 5.2], [10.59, 8.08, 8.86], [4.98, 8.11, 9.59], [9.29, 2.98, 7.07], [6.52, 10.94, 6.66], [6.18, 8.38, 7.31], [0.2, 0.64, 10.63], [9.29, 7.96, 5.69], [3.14, 10.05, 9.3], [9.47, 1.49, 0.85], [7.28, 11.33, 10.93], [9.73, 5.8, 9.89], [3.31, 4.84, 2.2], [2.3, 9.8, 4.04], [7.46, 7.16, 1.64], [4.62, 4.44, 11.13], [3.39, 5.51, 8.99], [8.19, 4.75, 2.6], [6.45, 9.62, 2.21], [8.82, 8.81, 3.13], [0.37, 6.95, 11.08], [7.05, 9.07, 4.96], [1.49, 8.14, 1.97], [11.34, 2.98, 11.33], [2.47, 5.98, 6.54], [7.83, 4.58, 5.58], [2.6, 7.82, 8.38], [9.68, 10.43, 9.94], [8.5, 9.2, 0.55], [7.47, 9.3, 9.37], [4.84, 2.76, 1.85], [1.51, 5.03, 4.24], [0.35, 7.03, 5.51], [0.64, 10.39, 8.68], [2.86, 2.82, 3.86], [4.52, 9.6, 5.53], [2.78, 8.06, 11.03], [2.8, 2.82, 6.47], [1.06, 3.67, 2.06], [4.89, 1.25, 11.14], [7.89, 4.61, 8.46], [0.59, 9.53, 11.27]], "Si": [[3.5, 2.12, 7.74], [2.25, 6.26, 8.12], [1.29, 8.13, 0.34], [2.16, 10.69, 8.18], [3.1, 10.38, 5.33], [11.02, 6.75, 9.58], [1.49, 3.1, 0.57], [8.24, 10.07, 10.57], [7.33, 5.58, 1.47], [2.6, 8.5, 3.1], [8.65, 4.47, 7.02], [10.36, 1.71, 10.92], [6.14, 0.69, 7.79], [1.78, 6.35, 5.13], [3.42, 8.49, 9.61], [9.04, 1.74, 8.14], [8.72, 4.5, 4.19], [3.47, 4.27, 10.0], [8.66, 9.15, 4.7], [4.95, 9.97, 1.71], [11.29, 10.48, 10.16], [7.78, 8.72, 1.91], [4.63, 4.31, 1.41], [4.11, 1.47, 1.2], [8.14, 5.58, 9.77], [10.15, 6.59, 5.6], [5.68, 11.29, 10.62], [6.43, 8.14, 8.9], [2.35, 1.94, 5.14], [2.22, 4.1, 3.15], [6.03, 9.49, 6.12]]}}, "density": {"method": "The volume that VASP's r²SCAN+rVV10 gave after the learned potential's quench.", "known_error": "It was 4% from the measured density (root mean square) in 45 oxide glasses and dense films.", "g_per_cm3": 2.31}, "thermal_conductivity": {"method": "Calculated by the harmonic theory of Allen and Feldman, in r²SCAN+rVV10 without spin, by our plane-wave PAW DFT code. That relaxed the cell's atoms again at its volume, to 0.003 eV/Å, and found its force constants by perturbation theory, at 500 eV and Γ. They were interpolated to 4×4×4 wavevectors, with the long-ranged forces of the Born charges. A mode's diffusivity sums its couplings to the others by the heat flux, and we gave that sum's delta function a Gaussian's standard deviation of 1.5 meV, which is four spacings of the lower half of the modes. The modes have Bose–Einstein statistics, and the structure is frozen at every temperature. Anharmonicity, the long free paths of sound waves, any electrons' heat and a film's interfaces are left out.", "known_error": "It usually reads low, and it failed its check on films. For about 55 bulk oxide glasses at room temperature, it gave a median 0.8 of the measured value, and 0.65 to 1.1 for eight in ten. About a quarter of those were measured as diffusivities, which we multiplied by our own heat capacities. For 19 oxide and nitride films the median was 0.8 too, but that range was 0.5 to 1.6, and it predicted the changes between one laboratory's films no better than assuming none. In–Zn and In–Ga–Zn oxides read 0.45 to 0.75, and no oxide of Hf or Zr could be checked. Other temperatures are nearly unchecked, and the cold values can be much lower still, as Si₃N₄'s was at 100 K.", "at_300_k_w_per_m_k": 0.929, "along_x_y_and_z_at_300_k_w_per_m_k": [0.927, 0.834, 1.02], "by_temperature_w_per_m_k": {"100 K": 0.458, "150 K": 0.638, "200 K": 0.765, "250 K": 0.858, "300 K": 0.929, "400 K": 1.03, "500 K": 1.09, "600 K": 1.12}}, "dielectric_response": {"method": "Perturbation theory in r²SCAN+rVV10 by our DFT code, on a shifted 2×2×2 mesh, with the ions' part from the harmonic modes at Γ. One soft mode can dominate that part in a cell.", "known_error": "These weren't themselves checked against measurements. In 356 oxide cells both constants were a median 2% above those of a method in VASP, whose static constant erred by about 25% against measured oxides. That one was 1.6 to 1.8 times too high for five of nine films with much La or Zr, and only 0.4 to 0.6 of the four highest measured constants, those of Nb₂O₅, SrTa₂O₆, LaLuO₃ and a bismuth borate.", "electronic_dielectric_constant": 2.22, "static_dielectric_constant": 4.6, "mean_born_charges_e": {"Ca": 2.28, "O": -1.64, "Si": 3.21}}, "run_times": ["r²SCAN+rVV10 relaxation, perturbation theory with a field and Allen–Feldman sums in our DFT code (99 atoms): 426 s on 16 vCPUs (AMD EPYC)."]}